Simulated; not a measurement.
{"formula": "CaMnAl11", "space_group": "C2/m", "property": "magnetic moments under pressure", "method": {"name": "r²SCAN, from cells of slightly less and more volume with the shape and atoms relaxed, at 0 K", "program": "dft", "known_error": "In our tests of r²SCAN on three strongly magnetic metals, the net moment's fall with pressure was within 12% of the measured one in two of them, but three times too small in YFe₂, and in 29 crystals whose d ln m/d ln V was 1 or more, another meta-GGA found no magnetic order in half, and typically differed by a factor of two in the rest."}, "notes": ["The remaining notes are on the crystal's structure and ground state.", "r²SCAN can give a metal moments that are too large, or that the real one lacks, and can choose the wrong order."], "structure": {"cell": {"a": 5.215, "b": 12.85, "c": 7.034, "beta": 110.7}, "sites": [["Ca", "2a", 0, 0, 0], ["Mn", "2d", 0, 0.5, 0.5], ["Al", "2c", 0, 0, 0.5], ["Al", "4e", 0.25, 0.25, 0], ["Al", "8j", 0.1052, 0.3911, 0.2261], ["Al", "8j", 0.189, 0.1736, 0.36]], "relaxed_in": "r²SCAN", "starting_structure": "a calculated one from the Alexandria database"}, "values": {"log_moment_slope_with_log_volume": 2.11, "hydrostatic_bulk_modulus_GPa": 75.3}, "ground_state": {"method": "r²SCAN", "program": "dft", "energy_above_hull_meV_per_atom": 21, "magnetic_order": "antiferromagnetic"}, "notes_on_the_results": {"notes": ["With 2% less and more volume (steps of 0.02 in ln V), and the shape and atoms relaxed, in the same magnetic order, the pressure changes by +1.57 and −1.44 GPa, which is a bulk modulus of 75.3 GPa. Each 1% of volume changes a by 0.30%, b by 0.28% and c by 0.39%, and the angles too.", "The integral of the spin density's size, which is 0.30 μB per atom, changes by −4.44% when squeezed and by +3.98% when stretched, so d ln m/d ln V is 2.11."]}, "run_times": {"this_property": ["r²SCAN relaxation in a fixed cell, 7 runs (26 atoms, 210 k-points, spin-polarised): from 27 s (2 steps) to 68 s (3 steps) on 16 vCPUs (AMD EPYC), summing to 6.0 min."]}}